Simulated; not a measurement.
{"material": "amorphous La₀.₆Ga₀.₄O₁.₅ on monolayer WS₂", "family": "amorphous insulators on monolayer channels", "design": {"channel": "WS2", "host": "La", "guest": "Ga", "share": 0.4, "nitrogen": 0}, "what": "one periodic stack of amorphous La₀.₆Ga₀.₄O₁.₅ and monolayer WS₂, with two interfaces", "formula": "Ga18La26W12H8O70S24", "method": "A stack is periodic, with one perfect trigonal prismatic sheet of 12 formula units between the two faces of a film of the insulator. The film was melted and quenched alone by the learned potential PET-MAD, with every mass set to 25 u, and four hydrogens on each face, which extra anions balance (two H₂O in an oxide). Restraints kept it within 21 Å, the anions apart, and each hydrogen on an anion near its face. That potential, with D3's dispersion, laid the sheet on the film and set the stack's height. Then r²SCAN+rVV10 relaxed its atoms for up to about eight steps at Γ, and r²SCAN at one other k-point lined up the sheet and the film's middle by the potentials at their atoms. The insulator's edges are medians over 6 cells of the glass alone, which PET-MAD quenched and r²SCAN relaxed. They are from PBE0 with 1/ε∞ of exact exchange, in one snapshot of PET-MAD's zero-point and 300 K vibrations. The sheet is cut from the 2H crystal, as r²SCAN+rVV10 relaxes that. Its edges are the free sheet's in HSE06, each moved as spin–orbit coupling moves r²SCAN's. The code is our DFT code, but for the crystal, the spin–orbit shifts and the glass's ε∞, which are VASP's.", "check_against_measurements": {"summary": "This method failed its check, against 20 barriers for holes by photoemission on MoS₂ and WS₂ of one or more layers. A change of insulator was 1.31 eV off (root mean square), where 0.5 was allowed and predicting no change gives 1.28. The values were 1.0 eV off, and the worst, one each of TiO₂ and ZnO, 2.5 eV. Three changes of channel on silica were 0.95 eV off, against 0.57. Six conduction edges by internal photoemission were from 0.4 eV too low to 1.4 eV too high. These figures are from before hydrogen was tethered to the anions in the melt. The channel's gap, which the barrier for electrons subtracts, is unchecked, as are the density, the permittivity and the bonds.", "properties": {}}, "caveats": ["The barriers rest on the dipoles of the film's faces, which the potential and the assumed amount of hydrogen set, and the standard errors leave that out. The potential feels no long-range field, and nothing keeps a film unpolarised. So a stack's barriers are for the film's middle, between faces whose own can differ by 2 eV. An insulator that is grown on a sheet may meet it quite differently, and its screening of the sheet's gap isn't included.", "A stack has a gap if r²SCAN gives it over 0.3 eV at its one k-point. The others are averaged in, and the mean is unsound if they are the majority.", "By our own rule, a cell is partly crystallised if its cations' strongest Bragg peak is over half a perfect crystal's. Glassy ones have 0.15 to 0.4 of it, and some lie between.", "The hybrid's gaps of these glasses can miss those of real films by about 2 eV either way. Silica's is 9.9 eV against a measured 8.9 (Afanas'ev and Stesmans, 2000).", "The quick quench leaves defects in some films, such as molecules of water, or silicon with under four anions."], "this_stack": {"electron_barrier_ev": 2.924, "hole_barrier_ev": 0.346, "r2scan_gap_at_one_k_point_ev": 1.596}, "mean_of_all_stacks": {"electron_barrier_ev": 2.59, "hole_barrier_ev": 0.679, "percent_with_a_gap": 100.0}, "partly_crystallised": false, "strongest_bragg_peak_of_the_cations": 0.231, "closest_pair_across_without_hydrogen": {"atoms": "S–O", "angstrom": 2.91}, "hydrogens_on_no_anion": 0, "oxygens_with_two_or_more_hydrogens": 0, "quench_ps": 15.9, "structure_from_learned_potential": {"lattice_angstrom": [[10.97, 0.0, 0.0], [-5.485, 9.5, 0.0], [0.0, 0.0, 24.728]], "sites_fractional": [["W", 0.1866, 0.7018, 0.0593], ["S", 0.8558, 0.3708, 0.9971], ["S", 0.8519, 0.3658, 0.1224], ["W", 0.3545, 0.0362, 0.0591], ["S", 0.0195, 0.7018, 0.9964], ["S", 0.0222, 0.7037, 0.1232], ["W", 0.1872, 0.2027, 0.0614], ["S", 0.8539, 0.8684, 0.9967], ["S", 0.853, 0.8683, 0.1231], ["W", 0.3533, 0.5353, 0.0595], ["S", 0.0223, 0.2044, 0.9981], ["S", 0.0187, 0.2011, 0.1239], ["W", 0.5219, 0.8706, 0.0574], ["S", 0.1866, 0.5346, 0.9965], ["S", 0.1888, 0.5373, 0.1237], ["W", 0.5202, 0.3673, 0.0601], ["S", 0.1864, 0.0377, 0.9975], ["S", 0.1883, 0.0351, 0.1232], ["W", 0.6875, 0.7027, 0.0594], ["S", 0.3536, 0.3679, 0.9973], ["S", 0.3549, 0.3697, 0.1236], ["W", 0.8532, 0.0351, 0.0598], ["S", 0.5205, 0.7007, 0.9955], ["S", 0.5206, 0.706, 0.1204], ["W", 0.6869, 0.2008, 0.0586], ["S", 0.3525, 0.869, 0.9952], ["S", 0.356, 0.869, 0.1209], ["W", 0.8558, 0.5367, 0.0604], ["S", 0.5212, 0.2029, 0.9956], ["S", 0.5212, 0.2004, 0.1221], ["W", 0.0203, 0.8684, 0.0601], ["S", 0.6879, 0.5344, 0.9977], ["S", 0.6869, 0.536, 0.1228], ["W", 0.022, 0.37, 0.0607], ["S", 0.6899, 0.0368, 0.995], ["S", 0.686, 0.0349, 0.122], ["La", 0.0916, 0.8025, 0.8084], ["O", 0.5726, 0.1352, 0.789], ["O", 0.598, 0.9466, 0.2547], ["Ga", 0.5409, 0.633, 0.5071], ["La", 0.5551, 0.6125, 0.3831], ["La", 0.6266, 0.6424, 0.792], ["Ga", 0.3177, 0.3931, 0.5789], ["O", 0.2346, 0.6304, 0.4197], ["La", 0.1648, 0.3264, 0.4571], ["La", 0.2117, 0.2093, 0.8758], ["O", 0.8075, 0.4909, 0.6481], ["Ga", 0.6435, 0.0214, 0.7731], ["O", 0.1441, 0.5942, 0.2849], ["O", 0.4454, 0.8651, 0.5953], ["O", 0.5669, 0.7766, 0.4583], ["O", 0.358, 0.9097, 0.5028], ["La", 0.3882, 0.1741, 0.7586], ["O", 0.7566, 0.2885, 0.3119], ["La", 0.2215, 0.4514, 0.692], ["O", 0.95, 0.5334, 0.8489], ["O", 0.3608, 0.3668, 0.3777], ["La", 0.847, 0.6648, 0.5708], ["O", 0.3571, 0.7319, 0.7023], ["O", 0.6693, 0.0945, 0.495], ["Ga", 0.8279, 0.125, 0.6674], ["O", 0.6557, 0.7268, 0.5644], ["O", 0.8337, 0.0882, 0.7949], ["La", 0.9882, 0.5875, 0.4425], ["O", 0.2026, 0.9764, 0.876], ["La", 0.2336, 0.6412, 0.5467], ["O", 0.2003, 0.0969, 0.3285], ["O", 0.649, 0.4434, 0.7666], ["La", 0.8483, 0.3063, 0.5609], ["O", 0.3508, 0.5162, 0.5108], ["O", 0.7717, 0.2272, 0.8869], ["O", 0.8117, 0.0563, 0.5962], ["La", 0.1247, 0.8267, 0.3183], ["O", 0.6607, 0.004, 0.699], ["O", 0.7591, 0.391, 0.414], ["O", 0.1095, 0.5895, 0.6335], ["O", 0.9425, 0.1283, 0.45], ["O", 0.9908, 0.6633, 0.7272], ["O", 0.9534, 0.0631, 0.8885], ["O", 0.9901, 0.8312, 0.6432], ["O", 0.2871, 0.1827, 0.4603], ["Ga", 0.7134, 0.9506, 0.3097], ["Ga", 0.5151, 0.0109, 0.5452], ["La", 0.5616, 0.7811, 0.6454], ["O", 0.7092, 0.5895, 0.8693], ["O", 0.5591, 0.8341, 0.796], ["La", 0.1688, 0.9534, 0.4958], ["La", 0.2295, 0.8355, 0.6615], ["Ga", 0.3774, 0.7102, 0.7747], ["La", 0.3843, 0.741, 0.2496], ["O", 0.9571, 0.9053, 0.5351], ["O", 0.5728, 0.1881, 0.5713], ["Ga", 0.3204, 0.1808, 0.3875], ["La", 0.778, 0.6804, 0.2584], ["O", 0.7011, 0.7821, 0.3214], ["O", 0.1293, 0.2611, 0.2544], ["Ga", 0.2047, 0.5572, 0.3514], ["O", 0.0612, 0.7108, 0.5254], ["Ga", 0.044, 0.085, 0.2882], ["O", 0.485, 0.2599, 0.2411], ["O", 0.0325, 0.4409, 0.7451], ["O", 0.8559, 0.5122, 0.2339], ["O", 0.0792, 0.3406, 0.8517], ["O", 0.6354, 0.001, 0.3663], ["O", 0.354, 0.8509, 0.327], ["O", 0.9796, 0.9027, 0.2655], ["O", 0.9148, 0.3133, 0.6532], ["O", 0.4251, 0.2765, 0.8442], ["O", 0.5173, 0.5911, 0.23], ["La", 0.5141, 0.0912, 0.2951], ["La", 0.8164, 0.2035, 0.3998], ["Ga", 0.7547, 0.4437, 0.3425], ["O", 0.1436, 0.2607, 0.5489], ["O", 0.5082, 0.2829, 0.6765], ["Ga", 0.6595, 0.4539, 0.6925], ["La", 0.5722, 0.3248, 0.4808], ["O", 0.4658, 0.3636, 0.5634], ["La", 0.0691, 0.076, 0.6133], ["Ga", 0.9623, 0.4982, 0.6852], ["O", 0.8925, 0.1047, 0.3117], ["O", 0.6913, 0.6465, 0.691], ["La", 0.3636, 0.3684, 0.2805], ["Ga", 0.9615, 0.0388, 0.7657], ["O", 0.2767, 0.0441, 0.6045], ["La", 0.971, 0.361, 0.2678], ["O", 0.0392, 0.439, 0.5004], ["O", 0.2253, 0.6742, 0.8169], ["O", 0.2974, 0.9215, 0.2388], ["O", 0.1409, 0.8376, 0.4141], ["Ga", 0.8961, 0.1867, 0.8606], ["La", 0.7833, 0.9537, 0.5068], ["Ga", 0.4407, 0.2175, 0.6086], ["O", 0.9092, 0.6243, 0.3415], ["O", 0.3723, 0.585, 0.3214], ["O", 0.3885, 0.5434, 0.7679], ["La", 0.4215, 0.8782, 0.4163], ["O", 0.89, 0.8414, 0.7675], ["O", 0.2507, 0.9339, 0.7441], ["O", 0.0425, 0.3839, 0.3643], ["O", 0.6232, 0.4898, 0.3194], ["O", 0.7913, 0.4592, 0.523], ["O", 0.3568, 0.5633, 0.6143], ["O", 0.4594, 0.1342, 0.3854], ["O", 0.1424, 0.1192, 0.7906], ["Ga", 0.0794, 0.4874, 0.8158], ["La", 0.6694, 0.3389, 0.8501], ["Ga", 0.8892, 0.747, 0.7033], ["O", 0.9649, 0.0906, 0.6954], ["O", 0.6244, 0.5538, 0.4661], ["O", 0.2587, 0.2905, 0.6485], ["H", 0.8412, 0.4906, 0.1959], ["H", 0.5791, 0.3319, 0.2311], ["H", 0.5132, 0.5769, 0.1915], ["H", 0.2731, 0.9536, 0.2065], ["H", 0.8856, 0.9859, 0.9101], ["H", 0.2567, 0.964, 0.9039], ["H", 0.7127, 0.6183, 0.9063], ["H", 0.9616, 0.5297, 0.8875]]}, "structure_after_r2scan": {"lattice_angstrom": [[10.97, 0.0, 0.0], [-5.485, 9.5, 0.0], [0.0, 0.0, 24.728]], "sites_fractional": [["W", 0.2637, 0.7531, 0.0581], ["S", 0.9309, 0.4198, 0.9943], ["S", 0.9318, 0.4178, 0.1214], ["W", 0.4312, 0.0864, 0.0584], ["S", 0.0966, 0.7521, 0.9948], ["S", 0.0971, 0.7517, 0.1224], ["W", 0.2629, 0.2519, 0.0582], ["S", 0.9309, 0.918, 0.9951], ["S", 0.9301, 0.9195, 0.1222], ["W", 0.4311, 0.5863, 0.0573], ["S", 0.0963, 0.2523, 0.9948], ["S", 0.0963, 0.2523, 0.1213], ["W", 0.5978, 0.9204, 0.0575], ["S", 0.2641, 0.5868, 0.9942], ["S", 0.2647, 0.586, 0.1213], ["W", 0.5969, 0.4181, 0.0577], ["S", 0.2637, 0.0855, 0.9955], ["S", 0.2638, 0.086, 0.122], ["W", 0.764, 0.7536, 0.0582], ["S", 0.4299, 0.4184, 0.994], ["S", 0.4297, 0.4174, 0.1202], ["W", 0.9296, 0.085, 0.058], ["S", 0.5981, 0.7535, 0.9939], ["S", 0.5972, 0.7547, 0.1209], ["W", 0.7644, 0.2522, 0.0575], ["S", 0.43, 0.9198, 0.9943], ["S", 0.4318, 0.9196, 0.1215], ["W", 0.9316, 0.5858, 0.0588], ["S", 0.5976, 0.2523, 0.9941], ["S", 0.5985, 0.2526, 0.1214], ["W", 0.0966, 0.9181, 0.0587], ["S", 0.7654, 0.5864, 0.9956], ["S", 0.7629, 0.5867, 0.1213], ["W", 0.0977, 0.4195, 0.0577], ["S", 0.7641, 0.0862, 0.9942], ["S", 0.7638, 0.086, 0.1217], ["La", 0.0725, 0.7958, 0.8079], ["O", 0.5556, 0.124, 0.7895], ["O", 0.5813, 0.9362, 0.2532], ["Ga", 0.5203, 0.6154, 0.5082], ["La", 0.5304, 0.5956, 0.3848], ["La", 0.601, 0.6324, 0.7927], ["Ga", 0.2964, 0.379, 0.5807], ["O", 0.2186, 0.615, 0.4201], ["La", 0.1445, 0.3128, 0.4582], ["La", 0.1915, 0.205, 0.8717], ["O", 0.7895, 0.4962, 0.6512], ["Ga", 0.6218, 0.0056, 0.7748], ["O", 0.1217, 0.58, 0.2862], ["O", 0.4232, 0.8508, 0.5961], ["O", 0.5459, 0.7595, 0.4591], ["O", 0.3364, 0.8928, 0.5032], ["La", 0.3684, 0.1631, 0.7549], ["O", 0.7316, 0.2704, 0.312], ["La", 0.1995, 0.4371, 0.6928], ["O", 0.9245, 0.5252, 0.8477], ["O", 0.338, 0.3506, 0.3792], ["La", 0.828, 0.6503, 0.5712], ["O", 0.3345, 0.7159, 0.7033], ["O", 0.6452, 0.0765, 0.4935], ["Ga", 0.8016, 0.111, 0.6674], ["O", 0.6349, 0.7104, 0.5652], ["O", 0.8112, 0.0721, 0.7994], ["La", 0.9669, 0.5687, 0.4441], ["O", 0.155, 0.9589, 0.8824], ["La", 0.2154, 0.6274, 0.5472], ["O", 0.1836, 0.0837, 0.3278], ["O", 0.6155, 0.4279, 0.7662], ["La", 0.8334, 0.2886, 0.5595], ["O", 0.3304, 0.5003, 0.5116], ["O", 0.7559, 0.2263, 0.8918], ["O", 0.7866, 0.0389, 0.5972], ["La", 0.1053, 0.8094, 0.3192], ["O", 0.642, 0.9825, 0.7019], ["O", 0.7388, 0.3774, 0.414], ["O", 0.0853, 0.5699, 0.6344], ["O", 0.9202, 0.1173, 0.4529], ["O", 0.9698, 0.6509, 0.7296], ["O", 0.9337, 0.0666, 0.897], ["O", 0.969, 0.8203, 0.6453], ["O", 0.2634, 0.1657, 0.4614], ["Ga", 0.6937, 0.9367, 0.3093], ["Ga", 0.4937, 0.9949, 0.5454], ["La", 0.5403, 0.7656, 0.6454], ["O", 0.6645, 0.5641, 0.8722], ["O", 0.533, 0.8205, 0.7997], ["La", 0.1467, 0.935, 0.4956], ["La", 0.2055, 0.8185, 0.6614], ["Ga", 0.3531, 0.6974, 0.7758], ["La", 0.3686, 0.7259, 0.252], ["O", 0.9373, 0.8919, 0.5367], ["O", 0.5494, 0.1727, 0.5694], ["Ga", 0.2993, 0.1651, 0.3887], ["La", 0.7567, 0.6607, 0.2617], ["O", 0.6731, 0.7642, 0.3211], ["O", 0.1072, 0.2433, 0.2529], ["Ga", 0.1832, 0.5408, 0.3522], ["O", 0.042, 0.6964, 0.5274], ["Ga", 0.0242, 0.068, 0.2881], ["O", 0.4595, 0.241, 0.2376], ["O", 0.0061, 0.4233, 0.7452], ["O", 0.8255, 0.4823, 0.2298], ["O", 0.0581, 0.3368, 0.8532], ["O", 0.6134, 0.9844, 0.3656], ["O", 0.3358, 0.835, 0.3272], ["O", 0.9591, 0.8854, 0.2654], ["O", 0.8711, 0.2969, 0.6539], ["O", 0.4007, 0.2493, 0.8444], ["O", 0.4968, 0.578, 0.2289], ["La", 0.4906, 0.0752, 0.2961], ["La", 0.7912, 0.1857, 0.4016], ["Ga", 0.7306, 0.4259, 0.3429], ["O", 0.1165, 0.2529, 0.5536], ["O", 0.4953, 0.2673, 0.6748], ["Ga", 0.6333, 0.444, 0.6922], ["La", 0.5516, 0.3073, 0.4821], ["O", 0.4426, 0.3479, 0.5636], ["La", 0.0486, 0.0624, 0.6148], ["Ga", 0.9369, 0.4832, 0.6857], ["O", 0.8734, 0.0888, 0.312], ["O", 0.6655, 0.637, 0.6934], ["La", 0.3412, 0.3509, 0.2824], ["Ga", 0.938, 0.0281, 0.7645], ["O", 0.2544, 0.028, 0.6054], ["La", 0.9484, 0.3442, 0.2708], ["O", 0.021, 0.4258, 0.4994], ["O", 0.2017, 0.6654, 0.8176], ["O", 0.2796, 0.902, 0.2364], ["O", 0.1148, 0.8166, 0.4138], ["Ga", 0.8762, 0.1832, 0.862], ["La", 0.7623, 0.9371, 0.5079], ["Ga", 0.4186, 0.2013, 0.608], ["O", 0.8827, 0.608, 0.3366], ["O", 0.3483, 0.5646, 0.3211], ["O", 0.3622, 0.5287, 0.7708], ["La", 0.4032, 0.8614, 0.4178], ["O", 0.868, 0.8312, 0.7679], ["O", 0.2337, 0.9238, 0.744], ["O", 0.02, 0.369, 0.3659], ["O", 0.5956, 0.4677, 0.32], ["O", 0.7737, 0.4428, 0.5236], ["O", 0.3366, 0.5487, 0.6157], ["O", 0.4383, 0.118, 0.3867], ["O", 0.1194, 0.1077, 0.7899], ["Ga", 0.0551, 0.4797, 0.8148], ["La", 0.6456, 0.3259, 0.8474], ["Ga", 0.8649, 0.73, 0.704], ["O", 0.949, 0.0938, 0.6962], ["O", 0.6038, 0.5371, 0.4666], ["O", 0.2452, 0.2762, 0.6514], ["H", 0.7765, 0.4347, 0.1973], ["H", 0.5572, 0.3144, 0.2348], ["H", 0.4922, 0.5516, 0.1915], ["H", 0.2571, 0.9456, 0.2073], ["H", 0.8676, 0.9686, 0.8911], ["H", 0.2387, 0.9684, 0.899], ["H", 0.6975, 0.6056, 0.9072], ["H", 0.9344, 0.5153, 0.8861]]}, "definitions": "The barrier for holes is the channel's valence edge less the insulator's, and that for electrons is the insulator's conduction edge less the channel's. By our own rule, the glass's valence edge passes over one filled level for every 20 anions, which in oxides usually puts it 0.2 to 0.7 eV under the highest, and with nitrogen can put it further. Its conduction edge passes over up to as many empty levels that are spread over fewer than ten atoms.", "run_times": ["r²SCAN and HSE06 on the channel in our DFT code, 2 runs (3 to 12 atoms): 22 to 28 s each on 16 vCPUs (AMD EPYC, Intel Xeon).", "melt, quench and vibrations of the glass with PET-MAD, 6 runs (100 atoms): 925 to 2,149 s each on 4 vCPUs (AMD EPYC, Intel Xeon).", "r²SCAN relaxation of the glass in our DFT code, 6 runs (100 atoms): 144 to 600 s each on 16 vCPUs (AMD EPYC).", "levels of the glass in our DFT code, once with HSE06 and twice with dielectric-dependent PBE0, 6 runs (100 atoms): 343 to 1,923 s each on 16 vCPUs (AMD EPYC, Intel Xeon).", "melt and quench of the film with PET-MAD, 16 runs (122 atoms): 1,922 to 2,741 s each on 4 vCPUs (AMD EPYC).", "relaxation of the sheet on the film with PET-MAD and D3, 16 runs (158 atoms): 393 to 560 s each on 4 vCPUs (AMD EPYC).", "r²SCAN+rVV10 relaxation of the stack in our DFT code, 16 runs (158 atoms): 78 to 249 s each on 16 vCPUs (AMD EPYC, Intel Xeon)."]}